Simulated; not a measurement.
{"formula": "La2CuAg2", "space_group": "Amm2", "property": "plasma frequency and Fermi velocity", "method": {"name": "r²SCAN", "program": "The DFT code and BoltzTraP2 26.3.1", "known_error": "In our tests on 28 metals, its plasma frequencies missed the measured ones by 13% in the median and were mostly too high, most of all in the magnets Fe and FeSn, at 1.7 and 2.6 times the measured."}, "notes": ["BoltzTraP2 interpolated the bands from 735 irreducible k-points. The sums over the Fermi surface are at 300 K, without spin–orbit coupling. The plasma frequency is Drude's, unscreened. All electrons are taken to have one mean free path λ, which isn't calculated. Correlations that make electrons heavier are left out."], "values": {"plasma_frequency_eV": 3.83, "rms_fermi_velocity_1e5_m_per_s": 4.68, "resistivity_times_mean_free_path_1e-16_ohm_m2": 16.3, "lowest_plasma_frequency_eV": 3.6, "highest_plasma_frequency_eV": 3.98, "resistivity_times_mean_free_path_along_best_axis_1e-16_ohm_m2": 15.1, "resistivity_times_mean_free_path_along_worst_axis_1e-16_ohm_m2": 17.5}, "structure": {"cell": {"a": 3.881, "b": 4.306, "c": 14.748}, "sites": [["La", "2a", 0, 0, 0], ["La", "2a", 0, 0, 0.2448], ["Cu", "2b", 0.5, 0, 0.427], ["Ag", "2b", 0.5, 0, 0.619], ["Ag", "2b", 0.5, 0, 0.8238]], "relaxed_in": "r²SCAN", "starting_structure": "a calculated one from the Alexandria database"}, "ground_state": {"method": "r²SCAN", "program": "dft", "energy_above_hull_meV_per_atom": 33, "magnetic_order": "none"}, "notes_on_the_results": {"notes": ["The plasma frequency is 3.98 eV along b, 3.91 along a and 3.60 along c, with a root mean square of 3.83. On their own k-mesh, these sums have 0.63 states per eV and atom at the Fermi level.", "The resistivity times λ is 15.1 × 10⁻¹⁶ Ω m² along b, 16.4 along a and 17.5 along c, with a harmonic mean of 16.3."]}, "run_times": {"this_property": ["r²SCAN single point with band energies, 2 runs (5 atoms, 384 k-points): 27 s (bands at 110 k-points) and 36 s (bands at 288 k-points) on 4 vCPUs (Intel Xeon).", "r²SCAN single point with band energies, 3 runs (5 atoms, 384 k-points): from 10 s (bands at 320 k-points) to 17 s (bands at 735 k-points) on 16 vCPUs (AMD EPYC), summing to 38 s.", "BoltzTraP2, band interpolation and Boltzmann transport, 3 runs (5 atoms, 6 bands): from 5 s (288 irreducible k-points) to 11 s (735 irreducible k-points) on 4 vCPUs (Intel Xeon), summing to 22 s.", "Together these used 16 vCPU-minutes."]}}